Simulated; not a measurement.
{"material": "amorphous SiO₂/largely crystalline HfO₂ with an oxide layer of 75% Zr and 25% Hg", "family": "dipole layers between amorphous silica and largely crystalline hafnia", "design": {"dopant": "Zr", "codopant": "Hg", "share": 25}, "added_cations_1e14_per_cm2": {"Hg": 1.81, "Zr": 5.44}, "method": "Learned potentials made this structure. NEP89 quenched the two films, and PET-MAD relaxed them, and then, with every mass set to 25 u, melted the middle of the stack at 5000 K, held it at 3200 K for 4.5 ps, cooled it to 1400 K in 9 ps and then to 100 K, and relaxed it. r²SCAN at 500 eV (PAW, Γ point, dipole correction) then relaxed it for up to 12 steps, towards 0.12 eV/Å. Atoms tagged 0 stayed where the potentials put them, and those tagged 2 moved as one body. The undoped stacks' and crystalline oxides' values were calculated beforehand in the DFT code, with the same PAW files. A threshold shift is the vacuum step of a blank, which is the same stack with a layer of HfO₂, less this stack's.", "check_against_measurements": "This method missed its check: for six elements, differences between mean shifts were 0.32 V off, where 0.25 was allowed and predicting no change gives 0.44. That supports a large change's direction, and not its size. The other quantities are unchecked. No measured shift was compared for Hg. No measured shift was compared for Zr.", "limits": "There is no silicon channel, gate metal or fixed charge, and the layer was put at the interface by hand. The potentials have no explicit long-range electrostatics. PET-MAD's energies favour large dipoles more than r²SCAN's do, so it probably exaggerates differences between layers. The slab's free faces can set its gap. The melt's height is fixed by an assumed volume for each oxide, which the added thickness mostly repeats.", "note": "This is one small glass. Its step scatters from glass to glass by 0.6 to 1.2 V, depending on the layer, so only the mean of many is a prediction. A state's shares are as the DFT code divides it among the atoms, and another division would give other shares.", "zero_of_the_shifts": "The blank only adds HfO₂ to HfO₂, which should shift nothing, yet its vacuum step lies 0.26 ± 0.05 V from that of the stack with no layer, for an unknown cause. So the zero of these shifts is unsure by about that much, and those from the blank were mostly more negative than the measured ones.", "threshold_shift_of_all_cells_V": {"mean": -0.465, "standard_error": 0.078, "cells": 104, "mean_from_the_stack_with_no_layer": -0.166}, "r2SCAN": {"vacuum_step_hafnia_less_silica_eV": -2.068, "slab_gap_eV": 3.813, "highest_filled_state_shares": {"O": 0.91, "Si": 0.02, "Hf": 0.0, "Zr": 0.01, "Hg": 0.06}, "lowest_empty_state_shares": {"O": 0.5, "Si": 0.01, "Hf": 0.08, "Zr": 0.09, "Hg": 0.32}, "threshold_shift_V": 0.703, "largest_force_left_eV_per_angstrom": 0.095, "dopants": {"Hg": {"effective_coordination_number": 2.07, "oxygen_bond_angstrom": 2.013, "share_of_its_oxygens_on_Si": 0.25, "share_of_its_oxygens_on_Hf": 0.5}, "Zr": {"effective_coordination_number": 4.98, "oxygen_bond_angstrom": 2.055, "share_of_its_oxygens_on_Si": 0.56, "share_of_its_oxygens_on_Hf": 0.32}}, "Si_O_Si_bridges": 40, "oxygens_on_one_Si": 16, "O_O_bonds": 0}, "structure_from_the_learned_potentials": {"cell_angstrom": [10.5, 10.5, 29.0], "elements": "O O O O O Si Si O Si Si Si Si O O O O O O Si O O O Si O Si Si O Si Si O O O O O O Si O O O O Si O O O O Si Si Si O O O Si Si Si O O O O O O O Si O O O Si O O Si Si O O Hf O O O Hf Hf O O O O Hf O O Hf O O Hf O Hf O O O Hf O O O O O Hf Hf O O O O O O O Hf O O O O O O O Hf Hf Hf Hf O O O O O Hf O O Hf Hf O O Hf Hf O O Hf Hf O Hf Hf O O O O O O Zr O Zr O Zr Zr O Hg Zr O O O Zr Hg O O O O", "tags": "0001110111010010110000111011001110100011000101001010110000100111100011111221121121211121112222111222211222222112111211222111222222121121121112211111111111111111111111", "positions_angstrom": [[0.65, 7.372, 8.506], [7.923, 1.244, 8.735], [8.606, 9.774, 5.722], [3.914, 6.421, 13.328], [4.053, 4.522, 10.702], [7.859, 6.78, 9.891], [7.054, 9.508, 6.165], [6.634, 6.822, 10.928], [8.589, 2.684, 9.01], [6.994, 3.389, 13.764], [3.577, 5.791, 7.097], [5.36, 10.138, 16.842], [9.646, 9.429, 8.03], [1.666, 3.479, 5.17], [8.822, 8.071, 9.961], [0.365, 2.667, 7.268], [2.763, 4.929, 15.333], [3.828, 7.214, 10.535], [6.63, 6.561, 6.9], [2.725, 1.775, 6.792], [2.504, 6.864, 6.498], [7.392, 6.573, 8.345], [2.607, 3.869, 11.092], [2.198, 2.653, 10.131], [8.656, 4.327, 11.388], [6.426, 0.661, 8.473], [5.371, 0.508, 9.735], [0.78, 4.265, 13.041], [10.016, 9.482, 6.462], [9.395, 3.806, 5.398], [10.102, 2.342, 9.523], [8.821, 5.611, 10.439], [5.461, 9.381, 11.748], [0.58, 0.2, 6.279], [8.074, 10.088, 14.541], [1.262, 1.297, 7.282], [8.175, 3.65, 7.711], [7.003, 2.709, 5.471], [4.805, 1.123, 12.351], [1.793, 5.287, 10.761], [0.353, 3.848, 6.122], [1.536, 0.612, 8.71], [5.041, 6.431, 7.189], [5.11, 0.181, 15.343], [3.737, 4.37, 6.351], [1.436, 9.846, 11.531], [5.783, 1.675, 5.78], [3.136, 2.977, 5.786], [7.962, 3.257, 10.385], [4.432, 2.27, 5.053], [1.087, 9.223, 12.985], [7.929, 3.869, 6.124], [3.185, 5.837, 10.074], [0.978, 1.61, 9.945], [6.676, 9.743, 7.738], [6.801, 7.912, 5.995], [5.627, 1.62, 7.415], [6.175, 0.134, 5.339], [3.021, 10.08, 11.101], [0.434, 5.36, 6.738], [0.163, 8.031, 6.045], [10.211, 8.48, 9.24], [0.762, 0.825, 11.337], [7.719, 4.386, 12.695], [0.703, 8.968, 10.396], [0.928, 6.899, 6.951], [2.892, 5.455, 8.529], [7.207, 5.324, 6.013], [4.568, 0.11, 11.112], [2.684, 6.163, 14.305], [2.211, 3.564, 12.624], [1.185, 5.853, 13.486], [10.213, 2.387, 18.659], [1.515, 0.129, 21.934], [10.259, 8.234, 23.944], [8.561, 8.838, 18.321], [6.934, 7.588, 18.308], [3.262, 1.546, 22.417], [10.251, 2.314, 16.591], [1.394, 3.783, 18.203], [6.763, 0.176, 23.889], [1.462, 1.293, 18.52], [10.26, 6.794, 22.42], [7.199, 1.794, 13.524], [2.927, 2.471, 16.496], [8.541, 5.135, 19.891], [5.01, 7.909, 22.13], [3.456, 1.305, 20.126], [1.488, 10.303, 19.836], [8.461, 1.209, 18.424], [5.011, 9.382, 23.519], [8.522, 5.38, 21.934], [3.261, 0.177, 23.89], [8.508, 7.906, 22.132], [3.12, 2.615, 18.526], [5.043, 3.536, 18.315], [2.22, 7.477, 15.117], [6.757, 8.235, 23.947], [5.011, 2.66, 22.127], [6.763, 5.425, 23.889], [5.012, 4.132, 23.517], [1.421, 5.199, 19.817], [10.388, 5.311, 16.296], [10.264, 5.426, 23.894], [3.262, 5.427, 23.892], [3.262, 8.236, 23.945], [8.522, 0.129, 21.934], [1.514, 5.379, 21.935], [10.264, 0.174, 23.892], [10.373, 7.883, 18.233], [10.205, 3.934, 20.021], [8.512, 2.658, 22.132], [3.24, 6.528, 20.293], [10.199, 1.175, 20.321], [8.674, 6.334, 18.27], [1.511, 7.907, 22.133], [0.332, 3.42, 14.317], [3.182, 7.773, 18.642], [3.26, 6.797, 22.419], [6.759, 6.796, 22.42], [1.512, 9.382, 23.519], [4.971, 6.658, 18.354], [6.831, 6.499, 20.177], [1.572, 6.522, 18.295], [5.016, 0.133, 21.934], [10.263, 2.985, 23.941], [8.512, 9.381, 23.519], [6.76, 2.986, 23.943], [1.514, 2.657, 22.13], [1.514, 4.131, 23.519], [8.48, 10.229, 19.809], [3.264, 2.985, 23.944], [6.57, 9.168, 19.722], [5.004, 5.144, 19.788], [6.761, 1.548, 22.418], [10.27, 6.501, 20.26], [8.357, 3.766, 18.132], [8.515, 4.131, 23.518], [4.955, 10.352, 19.812], [6.658, 1.229, 20.299], [6.782, 2.502, 18.725], [10.263, 1.544, 22.418], [5.013, 5.382, 21.933], [6.772, 3.979, 20.119], [3.197, 4.077, 19.948], [5.446, 3.816, 13.715], [4.274, 9.401, 17.823], [5.57, 0.91, 17.922], [0.397, 7.898, 14.4], [6.206, 8.329, 13.8], [8.493, 5.031, 16.457], [1.579, 9.02, 18.22], [1.221, 3.792, 16.053], [7.706, 8.125, 15.047], [10.167, 4.052, 11.908], [4.29, 2.97, 15.067], [5.172, 7.389, 12.072], [10.291, 9.201, 19.945], [7.197, 6.6, 16.347], [7.649, 3.709, 15.243], [6.101, 0.08, 13.557], [9.156, 1.033, 15.464], [3.289, 9.179, 20.147], [10.115, 8.344, 16.209], [6.536, 9.034, 16.766], [9.076, 7.126, 14.041]]}, "structure_after_r2SCAN": {"cell_angstrom": [10.5, 10.5, 29.0], "elements": "O O O O O Si Si O Si Si Si Si O O O O O O Si O O O Si O Si Si O Si Si O O O O O O Si O O O O Si O O O O Si Si Si O O O Si Si Si O O O O O O O Si O O O Si O O Si Si O O Hf O O O Hf Hf O O O O Hf O O Hf O O Hf O Hf O O O Hf O O O O O Hf Hf O O O O O O O Hf O O O O O O O Hf Hf Hf Hf O O O O O Hf O O Hf Hf O O Hf Hf O O Hf Hf O Hf Hf O O O O O O Zr O Zr O Zr Zr O Hg Zr O O O Zr Hg O O O O", "tags": "0001110111010010110000111011001110100011000101001010110000100111100011111221121121211121112222111222211222222112111211222111222222121121121112211111111111111111111111", "positions_angstrom": [[0.65, 7.372, 8.506], [7.923, 1.244, 8.735], [8.606, 9.774, 5.722], [3.96, 6.36, 13.331], [4.103, 4.499, 10.662], [7.884, 6.756, 9.881], [7.054, 9.508, 6.165], [6.667, 6.781, 10.929], [8.596, 2.68, 8.998], [7.043, 3.29, 13.707], [3.577, 5.791, 7.097], [5.348, 9.956, 16.775], [9.646, 9.429, 8.03], [1.666, 3.479, 5.17], [8.83, 8.057, 9.962], [0.365, 2.667, 7.268], [2.807, 4.866, 15.337], [3.86, 7.199, 10.538], [6.63, 6.561, 6.9], [2.725, 1.775, 6.792], [2.504, 6.864, 6.498], [7.392, 6.573, 8.345], [2.664, 3.847, 11.069], [2.218, 2.655, 10.1], [8.7, 4.304, 11.372], [6.426, 0.661, 8.473], [5.39, 0.504, 9.741], [0.841, 4.225, 13.006], [10.016, 9.482, 6.462], [9.395, 3.806, 5.398], [10.109, 2.335, 9.522], [8.856, 5.591, 10.426], [5.456, 9.34, 11.72], [0.58, 0.2, 6.279], [8.059, 10.038, 14.539], [1.262, 1.297, 7.282], [8.175, 3.65, 7.711], [7.003, 2.709, 5.471], [4.796, 1.071, 12.358], [1.853, 5.277, 10.786], [0.353, 3.848, 6.122], [1.536, 0.612, 8.71], [5.041, 6.431, 7.189], [5.114, 0.056, 15.298], [3.737, 4.37, 6.351], [1.46, 9.854, 11.5], [5.783, 1.675, 5.78], [3.136, 2.977, 5.786], [7.978, 3.244, 10.382], [4.432, 2.27, 5.053], [1.168, 9.211, 12.959], [7.929, 3.869, 6.124], [3.225, 5.823, 10.066], [0.989, 1.616, 9.936], [6.676, 9.743, 7.738], [6.801, 7.912, 5.995], [5.627, 1.62, 7.415], [6.175, 0.134, 5.339], [3.032, 10.063, 11.042], [0.434, 5.36, 6.738], [0.163, 8.031, 6.045], [10.209, 8.478, 9.232], [0.798, 0.839, 11.34], [7.78, 4.336, 12.694], [0.685, 8.991, 10.389], [0.928, 6.899, 6.951], [2.892, 5.455, 8.529], [7.207, 5.324, 6.013], [4.574, 0.085, 11.095], [2.736, 6.104, 14.314], [2.273, 3.523, 12.599], [1.246, 5.806, 13.476], [10.226, 2.169, 18.594], [1.504, -0.163, 21.867], [10.249, 7.942, 23.877], [8.559, 8.632, 18.229], [6.936, 7.376, 18.222], [3.252, 1.254, 22.351], [10.248, 2.259, 16.531], [1.403, 3.57, 18.16], [6.753, -0.116, 23.822], [1.464, 1.07, 18.431], [10.25, 6.502, 22.354], [7.234, 1.707, 13.415], [2.953, 2.368, 16.432], [8.534, 4.903, 19.827], [5.0, 7.617, 22.064], [3.444, 1.048, 20.057], [1.495, 10.063, 19.746], [8.469, 1.003, 18.355], [5.001, 9.09, 23.452], [8.512, 5.088, 21.868], [3.251, -0.116, 23.823], [8.498, 7.614, 22.066], [3.128, 2.392, 18.467], [5.05, 3.335, 18.268], [2.263, 7.42, 15.118], [6.747, 7.943, 23.88], [5.001, 2.368, 22.06], [6.752, 5.133, 23.823], [5.001, 3.839, 23.451], [1.417, 4.971, 19.758], [10.416, 5.233, 16.273], [10.254, 5.133, 23.827], [3.251, 5.135, 23.825], [3.252, 7.944, 23.878], [8.512, -0.163, 21.868], [1.503, 5.087, 21.868], [10.253, -0.118, 23.825], [10.379, 7.691, 18.094], [10.195, 3.683, 19.958], [8.502, 2.365, 22.065], [3.244, 6.275, 20.215], [10.201, 0.913, 20.244], [8.675, 6.136, 18.228], [1.5, 7.615, 22.067], [0.397, 3.374, 14.283], [3.188, 7.543, 18.557], [3.25, 6.504, 22.352], [6.749, 6.504, 22.354], [1.502, 9.089, 23.453], [4.978, 6.438, 18.274], [6.819, 6.25, 20.105], [1.561, 6.31, 18.25], [5.006, -0.159, 21.867], [10.253, 2.692, 23.875], [8.502, 9.088, 23.453], [6.75, 2.694, 23.876], [1.504, 2.365, 22.063], [1.504, 3.838, 23.452], [8.484, 10.0, 19.724], [3.254, 2.693, 23.877], [6.569, 8.929, 19.646], [5.003, 4.909, 19.719], [6.75, 1.255, 22.352], [10.258, 6.227, 20.227], [8.33, 3.574, 18.086], [8.505, 3.839, 23.452], [4.952, 10.105, 19.739], [6.66, 0.972, 20.234], [6.78, 2.286, 18.684], [10.253, 1.252, 22.351], [5.002, 5.09, 21.866], [6.763, 3.726, 20.096], [3.197, 3.829, 19.896], [5.503, 3.752, 13.712], [4.26, 9.195, 17.746], [5.548, 0.709, 17.88], [0.46, 7.846, 14.302], [6.266, 8.273, 13.759], [8.533, 4.848, 16.423], [1.592, 8.807, 18.117], [1.264, 3.711, 16.028], [7.797, 8.044, 14.988], [10.218, 4.028, 11.882], [4.336, 2.896, 15.041], [5.212, 7.347, 12.07], [10.301, 8.952, 19.834], [7.303, 6.454, 16.235], [7.712, 3.539, 15.19], [6.126, -0.002, 13.518], [9.145, 0.988, 15.408], [3.287, 8.922, 20.073], [10.086, 8.228, 16.105], [6.525, 8.85, 16.71], [9.148, 7.163, 13.855]]}, "run_times": ["melt and quench of 2 cells with the learned potential PET-MAD, 64 runs (166 atoms): 2,075 to 6,027 s each on 4 vCPUs (AMD EPYC, Intel Xeon).", "r²SCAN relaxation, 120 runs (166 atoms): 161 to 1,134 s each on 16 vCPUs (AMD EPYC, Intel Xeon).", "HSE06 single point, 3 runs (166 atoms): 475 to 554 s each on 16 vCPUs (AMD EPYC)."]}